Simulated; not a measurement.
{"formula": "Ca2Pd3AlSi4", "space_group": "P-4m2", "property": "optical response and colour of a metal", "method": {"name": "r²SCAN", "program": "dft", "known_error": "In our tests on 21 metals, its reflectance near 633 nm missed the measured one by 4 percentage points in the median, but by 19 to 28 in copper, TiN and AuAl₂, and in an earlier test by 38 in VN."}, "notes": ["The spectrum is that of independent particles, without local fields or spin–orbit coupling. The free electrons' damping isn't calculated, but taken as 0.1 eV. The transitions between bands are smeared by 0.1 eV, and their lifetimes, which would smooth peaks and dips, are left out.", "A reflectance is a flat surface's at normal incidence, and the colour is that of its mirror reflection in daylight. They and ε are means over polarisations. The film is free-standing and has that mean ε, and the sunlight is AM1.5G. The sphere is far smaller than the wavelength, and a value for a range is a mean over photon energy. The dip is the lowest clear local minimum from 390 to 750 nm, and its place is only rough.", "The lowest plasmon is taken as the first energy at which ε₁ rises through zero with an ε₂ under 2, or under 5 if that zero is sharp. The strongest peak of energy loss can lie far higher. Over 8 eV ε₁ often grazes zero, so the plasmon can be many eV wide, and another zero could have counted. Its energy hasn't been tested against measurement."], "values": {"unscreened_plasma_energy_of_free_electrons_eV": 5.11, "least_unscreened_plasma_energy_over_polarisations_eV": 3.86, "polarisation_of_plasmon_and_onset": "across c", "lowest_plasmon_eV": 15.69, "interband_onset_eV": null, "reflectance_percent": {"450 nm": 33, "550 nm": 50, "633 nm": 61, "650 nm": 63}, "permittivity_at_633_nm": {"ε1": -7.1, "ε2": 9.9}, "dip_in_reflectance": {"wavelength_nm": 440, "reflectance_percent": 33}, "interband_ε2": {"0.5 eV": 64, "0.75 eV": 46, "1 eV": 23, "1.25 eV": 23, "1.5 eV": 17, "2 eV": 9.1, "3 eV": 8.8, "5 eV": 7.0}, "plasmonic_quality_−ε1/ε2_at_633_nm": 0.72, "colour_CIELAB": {"L*": 76, "a*": 4, "b*": 18, "C*": 19}, "sunlight_absorbed_by_an_opaque_piece_percent": 38, "daylight_through_a_10_nm_film_percent": 45, "width_of_hyperbolic_range_eV": 0.0, "absorption_of_a_small_sphere_in_water_um2_per_um3": {"400 to 700 nm": 26, "700 to 1350 nm": 5.7}, "mean_interband_ε2_from_800_to_2500_nm": 33}, "structure": {"cell": {"a": 4.085, "c": 10.52}, "sites": [["Ca", "2g", 0, 0.5, 0.2535], ["Pd", "1a", 0, 0, 0], ["Pd", "2g", 0, 0.5, 0.6262], ["Al", "1b", 0.5, 0.5, 0], ["Si", "1c", 0.5, 0.5, 0.5], ["Si", "1d", 0, 0, 0.5], ["Si", "2g", 0, 0.5, 0.8569]], "relaxed_in": "r²SCAN", "starting_structure": "a calculated one from the Alexandria database"}, "ground_state": {"method": "r²SCAN", "program": "dft", "energy_above_hull_meV_per_atom": 50, "magnetic_order": "none"}, "notes_on_the_results": {"notes": ["The free electrons' plasma energy is 5.11 eV (5.6 across c and 3.9 along c). The plasmon is given for light polarised across c, where the crystal conducts best. That polarisation's ε₁ first rises through zero at 2.49 eV, but with an ε₂ of 7.1 that is too damped to count as a plasmon. The lowest zero that is sharp, or has little loss, is the plasmon at 15.69 eV.", "Up to 8 eV, the mean ε₂ of the transitions between bands has a local peak of 11 at 3.3 eV. For light polarised across c, the ε₂ of the transitions between bands is already over 1 at 0.3 eV, the lowest energy that is looked at, so no onset is given. A clear window, in which it stays under 1 just above the plasmon, is looked for only where the plasmon lies under 5 eV.", "At 633 nm, depending on the polarisation, it reflects 62% across c and 59% along c, a contrast of 3 points.", "Between 0.5 and 5 eV, a small sphere of it in water absorbs with its most prominent peak at 2.40 eV, where its cross-section for each volume is 34 μm² per μm³ and ε is −1.2 + 6.8i for the polarisation that absorbs most. By 5 eV that cross-section has risen further, to 67. The sphere's plasmon needs ε₁ near −3.5 and a small ε₂.", "From 3.41 eV to 4.44 eV, ε₁ is negative for one polarisation and positive for another, and that is the widest of several such stretches. But to count as hyperbolic it has to be larger in size than ε₂ in both, and no such range is 0.05 eV wide. Within that stretch it comes nearest at 3.76 eV, where ε is −0.78 + 9.0i across c and 1.9 + 11i along c."]}, "run_times": {"this_property": ["r²SCAN single point with independent-particle optics (10 atoms, 324 k-points, 162-point k-mesh for the optics, 126 bands, k·p interpolation between the k-points): 1.7 min on 4 vCPUs (AMD EPYC)."]}}